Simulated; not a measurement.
{"formula": "Y2PS", "space_group": "R-3m", "property": "Bader charges", "method": {"name": "r²SCAN, with Bader's analysis of the density", "program": "our DFT code", "known_error": "In our tests on over 100 crystals, our DFT code's and VASP's mean charges of an element differed by 0.01 e in the median, and by about 0.3 e at most, in perchlorates, where our DFT code's match a calculation with all the electrons."}, "notes": ["A Bader charge is not an oxidation state: in a salt it's usually smaller, and in an alloy it also counts how the atoms share the space.", "Our own script averages the atoms' charges, and gives any maximum of the density on a bond between two like atoms of a non-metal or metalloid to those atoms.", "Electrons between the atoms, as in an electride, count as an atom's unless the density has a maximum there."], "values": {"mean_charges_e": {"Y": 1.81, "P": -2.02, "S": -1.59}, "mean_basin_volumes_Å3": {"Y": 15.1, "P": 29.8, "S": 28.2}}, "structure": {"cell": {"a": 3.965, "c": 19.459}, "sites": [["Y", "6c", 0, 0, 0.253], ["P", "3a", 0, 0, 0], ["S", "3b", 0, 0, 0.5]], "relaxed_in": "r²SCAN", "starting_structure": "a calculated one from the Materials Project"}, "ground_state": {"method": "r²SCAN", "program": "our DFT code", "energy_above_hull_meV_per_atom": 0, "magnetic_order": "none"}, "run_times": {"this_property": ["Our DFT code, r²SCAN single point with Bader charges (4 atoms, 2,704 k-points): 20 s on 4 vCPUs (AMD EPYC)."]}}